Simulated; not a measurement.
{"title": "A matched pair for the selective deposition of W: W(CO)₆, with no inhibitor, on TiN(100) and on Al₂O₃", "precursor": "W(CO)₆ [hexacarbonyltungsten]", "co-reactant": "H₂ [hydrogen]", "series": ["Selective deposition: each precursor, with no inhibitor, on two surfaces. The first is bare TiN(100), and the second is amorphous Al₂O₃ with 7.2 OH per nm²"], "method": "Plane-wave PAW DFT, on periodic slabs. Learned potentials quenched any glass and proposed the poses and paths, and r²SCAN+rVV10 refined the lowest, so it gives the structures, bond lengths and charges. The other functionals' energies are single points on those structures, with hybrids only where the slab has a gap. A lower pose or path may exist, and only a few sorts of first reaction were searched.", "known_errors": "Such calculations failed our test of whether they predict a measured selectivity. A kinetic rule, which we fixed beforehand, turned their energies into a call of growth on one surface, on the other, or with no selectivity. It was right for 22 of 50 published cases (44%), where always saying “no selectivity” is right for 25. Of the 25 selective cases it got 6 and had 3 backwards, and it called 9 of the other 25 selective. Where all the functionals agreed it was right for 19 of 38. On 24 further cases it got 11, as does that same guess. This tests the slabs, the energies and that rule together, and says nothing of any one energy's accuracy. The simpler comparisons of rates that are given here weren't tested themselves, and neither they nor the methods' agreement should be read as a forecast of whether or where a film grows. Each surface is one small, ideal patch, which is taken to stay as it is. A rate is that of the most reactive site that was found, however scarce, so a face with few such sites can seem as reactive as one with many. Steps, grain boundaries, dirt, later reactions, the precursor's decomposition in the gas and the growth of nuclei are left out, so a ratio of first steps' rates isn't a film's selectivity. This method's transition states missed our check against measurements: r²SCAN+rVV10 put 18 of 19, mostly of small molecules on silicon and metals, lower against the gas than experiments do, and was off by 0.38 eV on average (76% of their mean size, or 3.7 decades in a rate at 250 °C), and rev-vdW-DF2 by 0.30 eV (59%). A second check judged r²SCAN+rVV10's mean errors by pass marks that we fixed beforehand. Its measurements are mostly of small molecules, and its desorptions mostly of weakly bound ones, near 200 K. The 55 free-energy barriers to desorption from metals were 22% off, mostly too high, which passes, but is no better than guessing one value for all (rev-vdW-DF2 was 30% off, mostly too low, and misses). Without Au and Ag r²SCAN+rVV10's error is 32%, which would miss. The 31 on bare oxides and graphite were 18% off, which passes (rev-vdW-DF2 was 29% off, and misses). The 20 prefactors of desorption were 1.5 decades off, mostly too high, which only just passes, but is no better than guessing one value for all. The 16 free-energy barriers to a first reaction on metals were 26% off, mostly too low, which misses (rev-vdW-DF2 was 26% off, mostly too low, and misses). The 14 free-energy barriers to a layer's decomposition on metals were 51% off, mostly too high, which misses, and is no better than guessing one value for all (rev-vdW-DF2 was 50% off, and misses). The worst was four times too high, in a perfect layer that left its fragments no free site, and 3 more layers gave no value. The 10 chances that a precursor reacts at a collision were 4.2 decades off, too high in 8, which misses, and is no better than guessing one value for all (rev-vdW-DF2 was 4.0 decades off, too high in 8, and misses). About half of those references are our estimates from the dose that saturates a face, whereas the calculation is for its best site. The 12 chances that H₂ or CH₄ reacts at a collision with a metal were 1.6 decades off, too high in 12, which passes (rev-vdW-DF2 was 1.0 decades off, too high in 10, and passes). The 43 full layers' densities were 27% off, which misses. On metals the outcome was right for 42 of 43 molecules that react on heating, and 18 of 27 that leave whole, which misses. Another 5 of its slowest cases hadn't ended. No rate was checked for a precursor of Mo, Ru or Hf, on a native oxide, or for any precursor on a layer. The Al₂O₃ slab isn't in its lowest form. The values here count from the slab as it was prepared, unless they say otherwise.", "definitions": "Energies are electronic ones, in eV, with no zero-point term. A binding energy, a top and a reaction energy count from the surface and the molecule apart, and are negative where they lie lower. A reaction's top is its highest saddle, or what stands in for one, and its products may lie higher still. Its barrier is that top above the whole molecule's bound state, as it's given. No barrier was searched between that state and the gas or a path's start, so the desorption barrier is taken as the binding's size. A reaction's values are those of the site where its path was followed, and its product may lie lower at another. A table of the fastest reaction's rates takes each method's own fastest at each temperature. A star marks what is bound to the surface, and ·H a molecule or ligand that has taken up a hydrogen.", "rates": {"about": "Rates are by transition-state theory, from each named method's energies on r²SCAN+rVV10's structures, with a value for each temperature. The spread is the range of the methods' logarithms. rev-vdW-DF2 and optB88-vdW are close kin, so their agreement shows little. Gases are ideal, with their translation, rigid rotation, symmetry number and spin. Calculated vibrations are r²SCAN+rVV10's harmonic ones, of the whole molecule and of the surface's light atoms that it engages. A small imaginary one counts as real, and any under 50 cm⁻¹ is raised to that. Estimated vibrations come from a rule of ours, which turns a gas's rigid motions into soft vibrations and is fitted to calculated ones, so their prefactors are only typical ones. On 919 calculated states, most of them outside that fit, it misses the free energy's thermal part by 12% on average (about 13-fold in a rate at 280 °C), and by far more with bulky ligands, so it's shifted to match a like calculated state where there is one. Every site is taken to cover 0.2 nm², to match the calculated one, to ignore its neighbours and to trap each molecule that strikes it while it's empty. Desorption follows from that by detailed balance. “At once” marks a constant over kT/h, about 10¹³ s⁻¹, where this theory fails and no spread is given. A reaction's rate is how fast an unreacted site is converted for good, if that were its only reaction. A product can fall back until its by-product leaves, or until a further step uses it up, which is assumed to take a second. Only the time that a site spends unreacted is counted, so a rate can exceed that step's. An H atom that splits off an arriving molecule on a metal is assumed not to return. The rate includes the wait for a molecule, so it can't exceed the collisions, and methods that all reach that limit may still differ on the barrier. Tunnelling, other conformers and a weakly bound molecule's free gliding are left out, so the spread isn't the whole error. These are single steps on an ideal face, and not rates of growth.", "celsius": [150, 250, 350], "pressures_Pa": {"precursor": 10, "co-reactant": 100}}, "surfaces": {"TiN(100)": {"is": "bare TiN(100)", "work_function_eV": {"r²SCAN+rVV10": 2.79}}, "Al₂O₃": {"is": "amorphous Al₂O₃ with 7.2 OH per nm²", "note": "This is one patch of 1.1 nm² of one glass, whose sites differ from each other and from other patches'.", "slab's_band_edges_from_the_vacuum_eV": {"r²SCAN+rVV10": {"highest_filled": -6.72, "lowest_empty": -2.14}, "HSE06-D3(BJ)": {"highest_filled": -7.6, "lowest_empty": -1.92}}}}, "precursor_on_the_clean_surfaces": {"TiN(100)": {"cell": "1.16 nm², 104 atoms before the gas, 3×3 k-points and 540 eV", "whole_molecule": {"held_by": "2 bonds between its C and the face's Ti and 4 bonds between its O and the face's Ti", "shortest_distances_Å": {"its C to the face's Ti": 2.12, "its O to the face's Ti": 2.1}, "its_most_stretched_bond": "W–C, by 9%", "bader_charge_of_the_bound_molecule_e": -1.32, "binding_energy_eV": {"r²SCAN+rVV10": -1.7, "rev-vdW-DF2": -1.13, "optB88-vdW": -1.37, "spread": "0.57 eV (34%)"}, "vibrations": "calculated", "desorption": {"log10_prefactor_per_second_at_250_C": 19.4, "log10_rate_constant_per_second": {"r²SCAN+rVV10": [-0.4, 3.4, 6.0], "rev-vdW-DF2": [6.4, 8.9, 10.6], "optB88-vdW": [3.6, 6.7, 8.7], "spread": [6.8, 5.5, 4.6]}}}, "fastest_reaction_by_r²SCAN+rVV10_at_250_C": {"equation": "W(CO)₆ → W(CO)₅* + CO*", "doubts": ["Some of these results are doubtful; see the notes after them."], "sort": "scission of its W–CO bond", "lengths_at_its_top_Å": {"W–C, parting": 2.5}, "bader_charge_of_the_gas's_atoms_at_its_end_e": -1.61, "barrier_eV": {"r²SCAN+rVV10": 0.56, "rev-vdW-DF2": 0.53, "optB88-vdW": 0.51, "spread": "0.05 eV (9%)"}, "top_eV": {"r²SCAN+rVV10": -1.14, "rev-vdW-DF2": -0.61, "optB88-vdW": -0.86, "spread": "0.53 eV (46%)"}, "reaction_energy_eV": {"r²SCAN+rVV10": -2.57, "rev-vdW-DF2": -1.87, "optB88-vdW": -2.18, "spread": "0.70 eV (27%)"}, "vibrations": "calculated", "log10_prefactor_per_second_at_250_C": 13.7, "notes_on_the_results": {"doubts": ["Its reaction energy is that of a lower form of the product, to which no way was calculated."]}}, "log10_rate_of_the_fastest_reaction_per_site_per_second": {"r²SCAN+rVV10": [4.1, 4.1, 4.0], "rev-vdW-DF2": [4.1, 2.2, -0.7], "optB88-vdW": [4.1, 4.0, 1.8], "spread": [0.0, 1.9, 4.7]}}, "Al₂O₃": {"cell": "1.11 nm², 111 atoms before the gas, 1×1 k-points and 540 eV", "doubts": ["Some of these results are doubtful; see the notes after them."], "whole_molecule": {"held_by": "1 hydrogen bond between its O and the face's H", "shortest_distances_Å": {"its O to the face's H": 2.07}, "bader_charge_of_the_bound_molecule_e": -0.04, "binding_energy_eV": {"r²SCAN+rVV10": -0.81, "rev-vdW-DF2": -0.61, "optB88-vdW": -0.86, "HSE06-D3(BJ)": -0.91, "ωB97M-V": -0.86, "spread": "0.30 eV (37%)"}, "vibrations": "calculated", "desorption": {"log10_prefactor_per_second_at_250_C": 17.3, "log10_rate_constant_per_second": {"r²SCAN+rVV10": [9.0, 10.6, 11.7], "rev-vdW-DF2": [11.4, 12.5, "at once"], "optB88-vdW": [8.4, 10.1, 11.3], "HSE06-D3(BJ)": [7.8, 9.7, 10.9], "ωB97M-V": [8.4, 10.2, 11.3], "spread": [3.6, 2.8, null]}}}, "fastest_reaction_by_r²SCAN+rVV10_at_250_C": {"equation": "W(CO)₆ → W(CO)₅* + CO", "sort": "loss of its CO to the gas", "lengths_at_its_top_Å": {"W–C, parting": 2.64, "W–O, forming": 2.59}, "barrier_eV": {"r²SCAN+rVV10": 1.35, "rev-vdW-DF2": 1.3, "optB88-vdW": 1.25, "HSE06-D3(BJ)": 1.38, "ωB97M-V": 1.44, "spread": "0.19 eV (14%)"}, "top_eV": {"r²SCAN+rVV10": 0.53, "rev-vdW-DF2": 0.69, "optB88-vdW": 0.39, "HSE06-D3(BJ)": 0.47, "ωB97M-V": 0.58, "spread": "0.30 eV (57%)"}, "reaction_energy_with_the_by_product_in_the_gas_eV": {"r²SCAN+rVV10": 0.13, "rev-vdW-DF2": 0.28, "optB88-vdW": 0.06, "HSE06-D3(BJ)": -0.04, "ωB97M-V": 0.02, "spread": "0.32 eV (246%)"}, "desorption_barrier_of_the_by_product_eV": {"r²SCAN+rVV10": 0.25, "rev-vdW-DF2": 0.18, "optB88-vdW": 0.27, "HSE06-D3(BJ)": 0.22, "ωB97M-V": 0.21, "spread": "0.09 eV (36%)"}, "vibrations": "calculated", "log10_prefactor_per_second_at_250_C": 12.9}, "log10_rate_of_the_fastest_reaction_per_site_per_second": {"r²SCAN+rVV10": [-7.8, -6.4, -5.5], "rev-vdW-DF2": [-9.6, -7.9, -6.7], "optB88-vdW": [-6.1, -5.1, -4.3], "HSE06-D3(BJ)": [-7.0, -5.8, -4.9], "ωB97M-V": [-8.4, -6.9, -5.9], "spread": [3.5, 2.8, 2.4]}, "notes_on_the_results": {"doubts": ["One of the face's protons moved to, or well towards, another atom under the bound molecule. The binding includes that, and no barrier to it was searched for."]}}}, "co_reactant_on_the_clean_surface": {"TiN(100)": {"cell": "1.16 nm², 104 atoms before the gas, 3×3 k-points and 510 eV", "whole_molecule": {"held_by": "no bond or hydrogen bond, going by distances", "shortest_distances_Å": {"its H to the face's Ti": 2.24}, "bader_charge_of_the_bound_molecule_e": -0.02, "binding_energy_eV": {"r²SCAN+rVV10": -0.18, "rev-vdW-DF2": -0.12, "optB88-vdW": -0.13, "spread": "0.06 eV (33%)"}, "vibrations": "calculated", "desorption": {"log10_rate_constant_per_second": {"r²SCAN+rVV10": ["at once", "at once", "at once"], "rev-vdW-DF2": ["at once", "at once", "at once"], "optB88-vdW": ["at once", "at once", "at once"]}}}, "fastest_reaction_by_r²SCAN+rVV10_at_250_C": {"equation": "H₂ → H* + H*, on the face's metal atoms", "doubts": ["Some of these results are doubtful; see the notes after them."], "sort": "scission of its H–H bond on the face's metal atoms", "lengths_at_its_top_Å": {"H–H, parting": 1.4}, "bader_charge_of_the_gas's_atoms_at_its_end_e": -1.01, "barrier_eV": {"r²SCAN+rVV10": 1.18, "rev-vdW-DF2": 1.27, "optB88-vdW": 1.26, "spread": "0.09 eV (8%)"}, "top_eV": {"r²SCAN+rVV10": 1.01, "rev-vdW-DF2": 1.16, "optB88-vdW": 1.13, "spread": "0.15 eV (15%)"}, "reaction_energy_eV": {"r²SCAN+rVV10": 0.34, "rev-vdW-DF2": 0.64, "optB88-vdW": 0.52, "spread": "0.30 eV (88%)"}, "vibrations": "calculated", "log10_prefactor_per_second_at_250_C": 12.2, "notes_on_the_results": {"doubts": ["By r²SCAN+rVV10 at 250 °C its H could return within a second, so its rate holds only if that H is carried off."]}}, "log10_rate_of_the_fastest_reaction_per_site_per_second": {"r²SCAN+rVV10": [-7.3, -5.1, -3.6], "rev-vdW-DF2": [-9.1, -6.6, -4.8], "optB88-vdW": [-8.8, -6.3, -4.6], "spread": [1.8, 1.5, 1.2]}, "other_reactions": [{"equation": "H₂ → H* + H*, with one H going to the face's N", "r²SCAN+rVV10": {"top_eV": 0.68, "reaction_energy_eV": 0.59}, "notes_on_the_results": {"doubts": ["At 250 °C its product mostly falls back."]}}]}}, "comparison": {"about": "These are calculated steps on ideal slabs, and no forecast of whether or where a film grows, even where the methods agree. A rule that we built on such steps called 22 of 50 published cases of selective deposition rightly (44%), where always saying “no selectivity” gets 25. What follows comes from the same states as the rates above. The precursor's uptake is how often an empty site gains it for at least a second. Where the bound molecule stays that long, every collision is assumed to count, less any that a calculated saddle before that state turns back. Otherwise it's the collisions times the chance of its likeliest reaction that leaves its central atom there. It has a range where a product can fall back or carry that atom off, or where the whole molecule, if it ignored its neighbours, would fill most sites but leaves within a second, as the further step that uses that state up takes a second or no time. Where r²SCAN+rVV10 has a by-product leave within that second, its calculated exit is the further step, and gives no range.", "log10_of_the_precursor's_uptake_on_TiN(100)_over_that_on_Al₂O₃": {"r²SCAN+rVV10": [11.9, 10.5, 9.5], "rev-vdW-DF2": [13.7, "10.1 to 11.5", "6.0 to 9.6"], "optB88-vdW": [10.2, 9.1, "6.1 to 8.3"], "spread": [3.5, 2.4, 3.5]}, "at_250_C": "By r²SCAN+rVV10, on TiN(100) the precursor is taken up by reacting (W(CO)₆ → W(CO)₅* + CO*), at about 10^4 s⁻¹. On Al₂O₃ the precursor is taken up by reacting (W(CO)₆ → W(CO)₅* + CO), at about 10^-6 s⁻¹. Its calculated uptake is at least tenfold faster on TiN(100) by all 3 methods."}, "run_times": {"about": "Measured hours of all the calculations that this pair draws on, most of which other records share. A card is a GPU.", "programs": ["dft", "dft", "PET-MAD-S 1.6.0", "simple-dftd3 1.7"], "r²SCAN+rVV10": {"core_hours": 541.43}, "rev-vdW-DF2": {"core_hours": 29.08}, "optB88-vdW": {"core_hours": 24.63}, "HSE06-D3(BJ)": {"core_hours": 7.82, "card_hours": 0.01}, "ωB97M-V": {"core_hours": 23.27, "card_hours": 0.01}, "searches, and other runs": {"core_hours": 111.46, "card_hours": 0.06}}}